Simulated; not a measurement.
{"formula": "La3Mg2Pt2AuIn", "space_group": "Amm2", "property": "plasma frequency and Fermi velocity", "method": {"name": "r²SCAN", "program": "The DFT code and BoltzTraP2 26.3.1", "known_error": "In our tests on 28 metals, its plasma frequencies missed the measured ones by 13% in the median and were mostly too high, most of all in the magnets Fe and FeSn, at 1.7 and 2.6 times the measured."}, "notes": ["BoltzTraP2 interpolated the bands from 414 irreducible k-points. The sums over the Fermi surface are at 300 K, without spin–orbit coupling. The plasma frequency is Drude's, unscreened. All electrons are taken to have one mean free path λ, which isn't calculated. Correlations that make electrons heavier are left out."], "values": {"plasma_frequency_eV": 3.11, "rms_fermi_velocity_1e5_m_per_s": 3.57, "resistivity_times_mean_free_path_1e-16_ohm_m2": 19.9, "lowest_plasma_frequency_eV": 2.24, "highest_plasma_frequency_eV": 4.19, "resistivity_times_mean_free_path_along_best_axis_1e-16_ohm_m2": 11.5, "resistivity_times_mean_free_path_along_worst_axis_1e-16_ohm_m2": 37.0}, "structure": {"cell": {"a": 4.192, "b": 13.377, "c": 7.757}, "sites": [["La", "2a", 0, 0, 0], ["La", "4d", 0, 0.2079, 0.3626], ["Mg", "4e", 0.5, 0.1214, 0.694], ["Pt", "4e", 0.5, 0.1685, 0.0694], ["Au", "2a", 0, 0, 0.5919], ["In", "2b", 0.5, 0, 0.335]], "relaxed_in": "r²SCAN", "starting_structure": "a calculated one from the Open Quantum Materials Database"}, "ground_state": {"method": "r²SCAN", "program": "dft", "energy_above_hull_meV_per_atom": 0, "magnetic_order": "none"}, "notes_on_the_results": {"notes": ["The plasma frequency is 4.19 eV along a, 2.53 along b and 2.24 along c, with a root mean square of 3.11. On their own k-mesh, these sums have 0.70 states per eV and atom at the Fermi level.", "The resistivity times λ is 11.5 × 10⁻¹⁶ Ω m² along a, 27.8 along b and 37.0 along c, with a harmonic mean of 19.9."]}, "run_times": {"this_property": ["r²SCAN single point with band energies, 5 runs (9 atoms, 224 k-points): from 15 s (bands at 73 k-points) to 37 s (bands at 320 k-points) on 16 vCPUs (AMD EPYC), summing to 2.2 min.", "BoltzTraP2, band interpolation and Boltzmann transport, 3 runs (9 atoms, 6 bands): from 3 s (73 irreducible k-points) to 4 s (414 irreducible k-points) on 4 vCPUs (Intel Xeon), summing to 10 s.", "Together these used 36 vCPU-minutes."]}}